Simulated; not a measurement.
{"material": "amorphous SiO₂/largely crystalline HfO₂ with an oxide layer of 75% Dy and 25% Ta", "family": "dipole layers between amorphous silica and largely crystalline hafnia", "design": {"dopant": "Dy", "codopant": "Ta", "share": 25}, "added_cations_1e14_per_cm2": {"Dy": 5.44, "Ta": 1.81}, "method": "Learned potentials made this structure. NEP89 quenched the two films, and PET-MAD relaxed them, and then, with every mass set to 25 u, melted the middle of the stack at 5000 K, held it at 3200 K for 4.5 ps, cooled it to 1400 K in 9 ps and then to 100 K, and relaxed it. r²SCAN in our DFT code at 500 eV (PAW, Γ point, dipole correction) then relaxed it for up to 12 steps, towards 0.12 eV/Å. Atoms tagged 0 stayed where the potentials put them, and those tagged 2 moved as one body. The undoped stacks' and crystalline oxides' values were calculated beforehand in our DFT code, with the same PAW files. A threshold shift is the vacuum step of a blank, which is the same stack with a layer of HfO₂, less this stack's. The learned potential is poor for open 4f shells, so it melted Y in place of Dy, and only the DFT relaxation tells the two apart. There Dy is trivalent, with its 4f electrons held in the core, so their levels are left out of the gap.", "check_against_measurements": "This method missed its check: for six elements, differences between mean shifts were 0.32 V off, where 0.25 was allowed and predicting no change gives 0.44. That supports a large change's direction, and not its size. The other quantities are unchecked. Measured with Dy alone, in other stacks: about −0.25 V from a 1 nm cap, of which an unknown share reached the interface (Van Elshocht et al., Journal of Vacuum Science and Technology B 27, 209, 2009).", "limits": "There is no silicon channel, gate metal or fixed charge, and the layer was put at the interface by hand. The potentials have no explicit long-range electrostatics. PET-MAD's energies favour large dipoles more than r²SCAN's do, so it probably exaggerates differences between layers. The slab's free faces can set its gap. The melt's height is fixed by an assumed volume for each oxide, which the added thickness mostly repeats.", "note": "This is one small glass. Its step scatters from glass to glass by 0.6 to 1.2 V, depending on the layer, so only the mean of many is a prediction. A state's shares are as our DFT code divides it among the atoms, and another division would give other shares.", "caution": "Some of these results are doubtful; see the notes after them.", "zero_of_the_shifts": "The blank only adds HfO₂ to HfO₂, which should shift nothing, yet its vacuum step lies 0.26 ± 0.05 V from that of the stack with no layer, for an unknown cause. So the zero of these shifts is unsure by about that much, and those from the blank were mostly more negative than the measured ones.", "threshold_shift_of_all_cells_V": {"mean": -0.302, "standard_error": 0.072, "cells": 127, "mean_from_the_stack_with_no_layer": -0.039}, "r2SCAN": {"vacuum_step_hafnia_less_silica_eV": -1.532, "slab_gap_eV": 4.048, "highest_filled_state_shares": {"O": 0.93, "Si": 0.0, "Hf": 0.04, "Dy": 0.02, "Ta": 0.0}, "lowest_empty_state_shares": {"O": 0.4, "Si": 0.0, "Hf": 0.6, "Dy": 0.0, "Ta": 0.0}, "threshold_shift_V": -0.094, "largest_force_left_eV_per_angstrom": 0.093, "dopants": {"Dy": {"effective_coordination_number": 5.0, "oxygen_bond_angstrom": 2.237, "share_of_its_oxygens_on_Si": 0.48, "share_of_its_oxygens_on_Hf": 0.44}, "Ta": {"effective_coordination_number": 4.28, "oxygen_bond_angstrom": 1.88, "share_of_its_oxygens_on_Si": 0.22, "share_of_its_oxygens_on_Hf": 0.33}}, "Si_O_Si_bridges": 40, "oxygens_on_one_Si": 16, "O_O_bonds": 0}, "structure_from_the_learned_potentials": {"cell_angstrom": [10.5, 10.5, 29.0], "elements": "O Si O O O O O O O O O O O Si Si Si O O Si Si O O O O Si Si O Si Si O Si O Si O O O O Si O Si Si O O O Si O O O O O Si O O O O O O O Si O Si O Si O O Si Si Si Si O O O O Hf O O O Hf O O O Hf O O Hf O O Hf Hf O O Hf O O O O Hf O O O O Hf Hf O Hf O Hf Hf O Hf O O O Hf O O Hf O O Hf O O O Hf Hf O Hf O O O O Hf Hf O O Hf O O O O O Hf O O Dy O O O Ta O O Dy O Dy O O Dy Ta O O O O O Dy Dy O", "tags": "1001100011101111001100100000111001101100011111010110100111100001110011001211212221112211222111111221212222212112122211212211211122122112211122211111111111111111111111", "positions_angstrom": [[5.732, 7.76, 12.49], [8.002, 7.991, 5.963], [7.133, 3.147, 7.334], [7.77, 6.592, 9.43], [2.468, 5.772, 10.754], [8.863, 3.274, 5.426], [6.727, 7.056, 5.576], [1.797, 2.548, 8.413], [0.02, 5.563, 12.045], [4.821, 4.583, 12.691], [1.641, 3.892, 12.403], [3.029, 1.208, 6.499], [7.694, 6.323, 14.655], [5.417, 9.276, 12.161], [8.173, 2.911, 13.208], [8.578, 7.699, 14.488], [7.755, 9.486, 5.301], [6.931, 1.698, 5.077], [5.899, 3.948, 11.696], [3.438, 10.035, 17.609], [6.109, 5.636, 7.709], [7.339, 0.576, 7.437], [0.424, 4.051, 9.909], [2.779, 5.827, 8.314], [5.842, 5.8, 6.122], [6.678, 1.872, 8.204], [9.803, 2.257, 7.881], [6.895, 0.259, 5.878], [3.481, 9.526, 9.557], [7.722, 2.864, 14.744], [1.193, 4.865, 11.086], [10.271, 7.116, 8.094], [10.006, 3.238, 6.563], [8.54, 8.436, 13.092], [5.578, 2.325, 11.622], [5.298, 10.439, 5.881], [6.142, 4.558, 10.21], [6.769, 1.312, 11.239], [10.113, 4.796, 7.009], [2.876, 5.554, 6.715], [8.895, 7.682, 8.752], [7.195, 1.726, 9.732], [8.047, 1.554, 12.268], [2.38, 0.16, 9.819], [0.276, 4.421, 13.216], [5.034, 9.959, 13.63], [8.03, 8.326, 7.547], [4.91, 6.696, 9.741], [1.516, 6.285, 6.13], [10.094, 7.328, 14.924], [1.568, 0.632, 11.172], [4.183, 9.732, 8.046], [6.667, 10.211, 11.489], [0.881, 2.665, 5.914], [4.234, 6.1, 5.991], [9.239, 8.739, 9.868], [4.964, 7.6, 15.769], [2.738, 8.098, 9.527], [3.288, 6.601, 9.612], [3.01, 3.944, 6.521], [10.464, 6.344, 6.67], [6.355, 4.455, 5.306], [4.367, 0.51, 7.084], [7.36, 4.071, 12.433], [0.324, 1.51, 10.399], [6.294, 5.918, 9.288], [2.219, 2.569, 6.833], [7.271, 3.165, 5.721], [0.382, 2.568, 9.168], [4.392, 9.51, 10.912], [9.401, 7.14, 5.664], [5.075, 1.674, 7.987], [5.76, 2.107, 18.022], [9.263, 10.066, 23.495], [0.332, 7.533, 20.32], [2.238, 6.284, 18.916], [5.763, 8.602, 22.102], [9.411, 9.857, 20.001], [2.263, 0.825, 21.915], [2.264, 3.35, 22.104], [7.514, 0.859, 23.871], [5.856, 9.326, 15.755], [0.492, 2.066, 20.364], [6.128, 9.202, 17.73], [7.512, 7.483, 22.392], [4.011, 6.11, 23.863], [5.693, 6.494, 18.362], [2.241, 1.171, 19.71], [2.264, 10.067, 23.497], [4.014, 8.918, 23.923], [9.261, 0.819, 21.912], [5.882, 0.995, 19.742], [7.676, 7.36, 20.244], [10.256, 0.474, 16.116], [9.236, 8.838, 18.371], [2.09, 8.893, 14.599], [0.934, 1.944, 16.763], [4.013, 0.86, 23.867], [2.263, 8.6, 22.104], [4.06, 10.445, 19.098], [5.764, 6.076, 21.91], [6.008, 8.138, 19.425], [4.013, 2.235, 22.396], [9.263, 3.345, 22.107], [5.763, 4.819, 23.492], [7.51, 3.669, 23.922], [4.012, 7.486, 22.394], [8.745, 10.179, 16.977], [7.512, 8.917, 23.919], [3.904, 6.241, 17.243], [3.987, 2.176, 20.32], [0.514, 3.666, 23.922], [9.18, 0.899, 18.713], [5.764, 10.068, 23.495], [9.265, 8.596, 22.104], [0.51, 6.108, 23.872], [9.35, 6.251, 19.534], [1.077, 9.921, 19.862], [9.266, 6.069, 21.911], [2.202, 8.122, 19.677], [2.257, 6.074, 21.913], [4.014, 3.669, 23.921], [7.165, 9.968, 20.009], [2.248, 4.466, 19.672], [0.513, 7.48, 22.397], [3.95, 4.583, 18.571], [9.393, 2.991, 19.361], [4.108, 7.863, 20.309], [0.514, 8.916, 23.923], [7.512, 6.11, 23.863], [9.872, 3.164, 17.37], [2.263, 4.818, 23.495], [7.512, 2.232, 22.397], [0.224, 4.626, 19.761], [2.074, 6.564, 16.386], [0.514, 2.231, 22.396], [5.763, 3.352, 22.101], [8.175, 4.592, 19.538], [7.379, 2.286, 20.225], [9.368, 6.202, 17.632], [5.766, 0.826, 21.915], [9.263, 4.817, 23.495], [0.511, 0.857, 23.867], [9.741, 3.202, 13.212], [3.224, 3.919, 14.218], [2.017, 2.213, 15.176], [6.968, 4.09, 16.885], [2.801, 6.186, 13.75], [1.552, 7.14, 14.757], [2.091, 0.467, 17.673], [0.756, 10.01, 11.981], [8.975, 4.95, 16.074], [4.341, 5.049, 15.726], [6.095, 4.291, 18.94], [4.861, 2.419, 15.026], [4.161, 10.405, 16.227], [2.964, 0.319, 14.131], [6.309, 2.44, 16.138], [1.929, 2.832, 18.467], [7.09, 0.674, 16.161], [3.074, 8.476, 17.834], [0.514, 4.876, 14.721], [2.575, 1.292, 12.244], [9.186, 9.764, 11.647], [5.443, 6.307, 14.041], [7.928, 8.782, 15.596]]}, "structure_after_r2SCAN": {"cell_angstrom": [10.5, 10.5, 29.0], "elements": "O Si O O O O O O O O O O O Si Si Si O O Si Si O O O O Si Si O Si Si O Si O Si O O O O Si O Si Si O O O Si O O O O O Si O O O O O O O Si O Si O Si O O Si Si Si Si O O O O Hf O O O Hf O O O Hf O O Hf O O Hf Hf O O Hf O O O O Hf O O O O Hf Hf O Hf O Hf Hf O Hf O O O Hf O O Hf O O Hf O O O Hf Hf O Hf O O O O Hf Hf O O Hf O O O O O Hf O O Dy O O O Ta O O Dy O Dy O O Dy Ta O O O O O Dy Dy O", "tags": "1001100011101111001100100000111001101100011111010110100111100001110011001211212221112211222111111221212222212112122211212211211122122112211122211111111111111111111111", "positions_angstrom": [[5.683, 7.956, 12.404], [8.002, 7.991, 5.963], [7.133, 3.147, 7.334], [7.766, 6.631, 9.438], [2.482, 5.849, 10.724], [8.863, 3.274, 5.426], [6.727, 7.056, 5.576], [1.797, 2.548, 8.413], [0.01, 5.649, 11.958], [4.823, 4.795, 12.547], [1.634, 3.971, 12.283], [3.029, 1.208, 6.499], [7.532, 6.628, 14.422], [5.332, 9.446, 12.041], [8.198, 3.021, 13.076], [8.467, 7.963, 14.255], [7.755, 9.486, 5.301], [6.931, 1.698, 5.077], [5.882, 4.06, 11.615], [3.259, 10.427, 17.245], [6.109, 5.636, 7.709], [7.339, 0.576, 7.437], [0.425, 4.133, 9.826], [2.779, 5.827, 8.314], [5.842, 5.8, 6.122], [6.678, 1.872, 8.204], [9.803, 2.257, 7.881], [6.895, 0.259, 5.878], [3.387, 9.556, 9.486], [7.867, 3.13, 14.636], [1.187, 4.965, 10.998], [10.271, 7.116, 8.094], [10.006, 3.238, 6.563], [8.573, 8.704, 12.862], [5.529, 2.45, 11.557], [5.298, 10.439, 5.881], [6.11, 4.612, 10.118], [6.701, 1.416, 11.198], [10.113, 4.796, 7.009], [2.876, 5.554, 6.715], [8.895, 7.682, 8.752], [7.227, 1.812, 9.719], [7.943, 1.605, 12.275], [2.236, 0.158, 9.658], [0.255, 4.453, 13.081], [4.916, 10.203, 13.448], [8.03, 8.326, 7.547], [4.91, 6.797, 9.693], [1.516, 6.285, 6.13], [9.939, 7.379, 14.666], [1.597, 0.778, 11.031], [4.183, 9.732, 8.046], [6.569, 10.318, 11.326], [0.881, 2.665, 5.914], [4.234, 6.1, 5.991], [9.289, 8.777, 9.826], [4.855, 7.919, 15.554], [2.672, 8.122, 9.462], [3.291, 6.655, 9.572], [3.01, 3.944, 6.521], [10.464, 6.344, 6.67], [6.355, 4.455, 5.306], [4.367, 0.51, 7.084], [7.362, 4.162, 12.305], [0.259, 1.574, 10.355], [6.284, 5.987, 9.261], [2.219, 2.569, 6.833], [7.271, 3.165, 5.721], [0.364, 2.637, 9.13], [4.238, 9.618, 10.858], [9.401, 7.14, 5.664], [5.075, 1.674, 7.987], [5.642, 2.477, 17.705], [9.169, 10.461, 23.125], [0.188, 7.987, 19.957], [2.122, 6.693, 18.657], [5.669, 8.997, 21.732], [9.304, 10.152, 19.639], [2.169, 1.22, 21.545], [2.17, 3.746, 21.734], [7.42, 1.254, 23.501], [5.735, 9.655, 15.488], [0.415, 2.509, 19.998], [5.889, 9.596, 17.48], [7.418, 7.879, 22.022], [3.918, 6.505, 23.493], [5.612, 6.843, 18.087], [2.138, 1.595, 19.324], [2.17, 10.462, 23.127], [3.92, 9.313, 23.553], [9.167, 1.215, 21.542], [5.775, 1.33, 19.384], [7.632, 7.796, 19.896], [10.181, 0.925, 15.702], [9.181, 9.214, 17.97], [1.953, 9.039, 14.435], [0.845, 2.394, 16.378], [3.92, 1.255, 23.497], [2.17, 8.995, 21.734], [3.877, 10.858, 18.728], [5.67, 6.471, 21.54], [5.901, 8.483, 19.117], [3.919, 2.63, 22.026], [9.169, 3.74, 21.737], [5.669, 5.214, 23.122], [7.416, 4.065, 23.552], [3.918, 7.881, 22.024], [8.722, 10.589, 16.621], [7.418, 9.313, 23.549], [3.777, 6.608, 17.006], [3.892, 2.568, 19.965], [0.421, 4.062, 23.552], [9.086, 1.253, 18.368], [5.67, 10.464, 23.125], [9.171, 8.992, 21.734], [0.417, 6.503, 23.502], [9.253, 6.625, 19.182], [0.962, 10.35, 19.517], [9.173, 6.464, 21.541], [2.078, 8.556, 19.33], [2.164, 6.469, 21.543], [3.92, 4.064, 23.552], [7.085, 10.343, 19.666], [2.119, 4.864, 19.392], [0.419, 7.875, 22.027], [3.842, 4.998, 18.364], [9.27, 3.36, 19.039], [3.996, 8.285, 19.951], [0.42, 9.312, 23.553], [7.419, 6.506, 23.493], [9.739, 3.539, 17.083], [2.169, 5.213, 23.125], [7.418, 2.627, 22.027], [0.105, 5.029, 19.414], [1.914, 6.744, 16.162], [0.42, 2.627, 22.026], [5.669, 3.747, 21.731], [8.063, 4.982, 19.225], [7.252, 2.662, 19.856], [9.246, 6.599, 17.298], [5.672, 1.221, 21.545], [9.169, 5.212, 23.126], [0.417, 1.252, 23.497], [9.767, 3.211, 12.889], [3.226, 4.127, 14.01], [2.025, 2.423, 14.83], [6.869, 4.47, 16.601], [2.638, 6.33, 13.538], [1.411, 7.304, 14.526], [1.926, 0.883, 17.298], [0.866, 10.239, 12.035], [8.88, 5.281, 15.788], [4.212, 5.345, 15.56], [5.987, 4.63, 18.657], [4.947, 2.802, 14.7], [4.019, 10.752, 15.875], [2.733, 0.468, 13.818], [6.3, 2.784, 15.89], [1.84, 3.263, 18.087], [6.998, 0.971, 15.909], [2.854, 8.878, 17.471], [0.399, 4.845, 14.613], [2.678, 1.525, 11.928], [9.276, 10.025, 11.459], [5.374, 6.518, 13.933], [7.839, 9.099, 15.316]]}, "notes_on_the_results": {"known_limit": "Where our DFT code holds a lanthanide's 4f shell in the core, it uses pslibrary's PAW files with an added f projector. That projector was set by agreement with VASP, so a repeat in VASP isn't wholly independent. "}, "run_times": ["melt and quench of 2 cells with the learned potential PET-MAD, 64 runs (166 atoms): 2,088 to 6,981 s each on 4 vCPUs (AMD EPYC, Intel Xeon).", "r²SCAN relaxation in our DFT code, 127 runs (166 atoms): 126 to 1,321 s each on 16 vCPUs (AMD EPYC, Intel Xeon).", "HSE06 single point in our DFT code, 4 runs (166 atoms): 553 to 970 s each on 16 vCPUs (AMD EPYC, Intel Xeon)."]}